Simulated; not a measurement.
{"formula": "PdGaSb", "space_group": "F-43m", "property": "Bader charges", "method": {"name": "r²SCAN, with Bader's analysis of the density", "program": "our DFT code", "known_error": "In our tests on over 100 crystals, our DFT code's and VASP's mean charges of an element differed by 0.01 e in the median, and by about 0.3 e at most, in perchlorates, where our DFT code's match a calculation with all the electrons."}, "notes": ["A Bader charge is not an oxidation state: in a salt it's usually smaller, and in an alloy it also counts how the atoms share the space.", "Our own script averages the atoms' charges, and gives any maximum of the density on a bond between two like atoms of a non-metal or metalloid to those atoms.", "Electrons between the atoms, as in an electride, count as an atom's unless the density has a maximum there.", "The values leave out spin–orbit coupling."], "structure": {"cell": {"a": 6.258}, "sites": [["Pd", "4a", 0, 0, 0], ["Ga", "4c", 0.25, 0.25, 0.25], ["Sb", "4d", 0.75, 0.75, 0.75]], "relaxed_in": "r²SCAN", "starting_structure": "a calculated one from the Alexandria database"}, "values": {"mean_charges_e": {"Pd": -0.7, "Ga": 0.46, "Sb": 0.23}, "mean_basin_volumes_Å3": {"Pd": 19.8, "Ga": 16.8, "Sb": 24.7}}, "ground_state": {"method": "r²SCAN", "program": "our DFT code", "energy_above_hull_meV_per_atom": 117, "magnetic_order": "none"}, "run_times": {"this_property": ["Our DFT code, r²SCAN single point with Bader charges (3 atoms, 15×15×15 k-mesh): 10 s on 4 vCPUs (Intel Xeon)."]}}